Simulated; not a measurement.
{"formula": "Nb2MnPd", "space_group": "P4/mmm", "property": "electric field gradients and quadrupole couplings", "method": {"name": "r²SCAN", "program": "dft", "known_error": "In our tests on 74 crystals, none a known magnet or with a U, 83 quadrupole couplings lay typically 10% from the measured ones, but small ones can be far off, and in four salts with nearly degenerate d orbitals Fe's Mössbauer splittings were mostly 1.6 to 3 times too large."}, "notes": ["The gradients are those of the magnetic state, whose order, uneven filling of the orbitals or slight distortion can give a site a gradient or an asymmetry that the structure's symmetry forbids.", "The remaining notes are on the crystal's structure and ground state.", "r²SCAN can give a metal moments that are too large, or that the real one lacks, and can choose the wrong order."], "caution": "Some of these results are doubtful; see the notes after them.", "values": {"sites": null}, "structure": {"cell": {"a": 2.829, "c": 8.057}, "sites": [["Nb", "2g", 0, 0, 0.2449], ["Mn", "1c", 0.5, 0.5, 0], ["Pd", "1d", 0.5, 0.5, 0.5]], "relaxed_in": "r²SCAN", "starting_structure": "a calculated one from the Alexandria database"}, "ground_state": {"method": "r²SCAN", "program": "dft", "energy_above_hull_meV_per_atom": 129, "magnetic_order": "antiferromagnetic"}, "notes_on_the_results": {"notes": ["The gradients are for atoms at rest. Vzz is the tensor's principal value of largest size, in 10²¹ V/m², and η its asymmetry. C_Q is the size of eQVzz/h, for ⁹³Nb, which has spin 9/2 and Q = −320 mb (Stone, IAEA, INDC(NDS)-0833, 2021). None is given as a value, since a gradient at Nb didn't settle.", "The gradient at Nb didn't settle, since its Vzz of about −0.32 changes by 0.09 on a coarser mesh of k-points.", "Vzz at other sites: Mn −2.06, Pd −2.35.", "At another element's site that isn't called unsure, a coarser mesh of k-points may change the gradient by up to a quarter, or by 0.04 × 10²¹ V/m² where it is small."]}, "run_times": {"this_property": ["r²SCAN single point with electric field gradients, 2 runs (8 atoms, spin-polarised): 24 s (1,452 k-points) and 36 s (3,072 k-points) on 16 vCPUs (AMD EPYC)."]}}